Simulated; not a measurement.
{"title": "The binding of Ag–N pairs in Cu", "host": {"structure": "face-centred cubic", "space_group": "Fm-3m (225)", "sites_in_the_supercell": 108, "its_shortest_side_Å": 10.7}, "method": "Plane-wave PAW DFT in VASP 6.6.1, at 0 K and with no zero-point energy, in one periodic supercell of the ideal crystal. The learned potential PET-MAD proposed starts, and r²SCAN relaxed them. PBEsol and RPBE are single points on those structures, scaled to each one's own volume, and might themselves prefer others. All three share r²SCAN's corrections for a denser k-mesh and for elastic images. Relaxations were at a fixed lattice, at 420 eV on a 2×2×2 shifted mesh. The pairs' began shaken, and any symmetry that they nearly ended with was then made exact. The guests' values are from final single points at 500 eV, on a 4×4×4 shifted mesh, with Gaussian smearing of 0.2 eV extrapolated to none. The denser mesh is 6×6×6 shifted, with r²SCAN's density held, so VASP warns of its stress and forces, which aren't used. The potential relaxed 33 placings of the pair, and r²SCAN 3 of those: the nearest few, and the potential's lowest. So a lower form, or a bound one further apart, can have been missed. Sites are compared without the correction for images, with a replaced atom going to the bulk. No run with a guest had spin.", "definitions": "A binding energy is the total energy of the two lone guests' cells, less that of the pair's cell and the perfect one, so it's positive where they attract. It's corrected for each cell's elastic energy with its periodic images, by point dipoles in an anisotropic continuum, from r²SCAN's stresses and stiffness in all three methods. Each guest is on the site that r²SCAN found lowest for it alone, of those listed as tried, and may shift in a pair. Only the lowest place of each sort is given, and another, such as a second kind of void, can lie within 0.03 eV. The host lacks only the atoms that the guests replace. No further vacancy, antisite or third guest takes part, and nothing precipitates, though any of those may lie far lower. Spins are collinear, with no spin–orbit coupling. A relaxation volume is that by which the free crystal would swell, and a moment is that in the atom's own sphere. A guest's neighbours are the host's atoms up to 0.35 Å beyond its nearest. A lone guest's offset of under 0.1 Å from its site may only be left from a shaken start.", "lab_check": "Pairs of a substitutional and an interstitial guest missed our mark against measurements. For O with Ti, V and Ta in Nb, r²SCAN binds too weakly by 0.19, 0.14 and 0.24 eV (27, 25 and 80%), so its mean error is 37% of their mean binding, where the mark was 30%. The signs and the order are right. Those measurements (Lauf and Altstetter, Acta Metall. 27, 1979) rest on a model of trapping in alloys of a few per cent. No other host, and no interstitial but O, was checked.", "known_errors": "The cell's size is probably the largest error. Going from 108 to 256 atoms moved r²SCAN's binding energy of the closest pair by 0.004 eV (2%) for Al–Al in Cu and 0.005 (10%) for Cu–Cu in Al, but by 0.08 (48%) for Ti–O in Al, whose greatest fell by 0.06 (60%). So one of under about 0.1 eV may be the cell's, even where the methods agree. Relaxing at the coarser settings can leave 0.02 eV, which is 20% of a weak binding of 0.1 eV. In five cases, denser meshes moved r²SCAN's by up to 0.024 eV (at most 14% of a case's largest), and the other two methods', with the shared correction, by up to 0.04 (at most 42%). In two, a higher cutoff with harder datasets moved them by up to 0.008 eV (5%). Those tests moved a lone guest's relaxation volume by up to 1.3 Å³ (20%). A harder search with the same potential, from another seed, found no lower pair in 6 of 6 cases. All these tests were in Al or Cu, but for one of the self-consistent mesh in Mo. Halving the smearing moves a binding energy by 0.005 eV on average (5% of a weak one), and by up to 0.025. No second code has repeated these values.", "host's_volume_per_atom_Å³": {"r²SCAN": 11.39, "PBEsol": 11.31, "RPBE": 12.41}, "lone_guests_in_r²SCAN": {"Ag": {"site": "in place of Cu", "neighbours_Å": "12 Cu at 2.59", "off_its_site_Å": 0.0, "Bader_charge": -0.17, "relaxation_volume_Å³": 6.6, "principal_elastic_dipoles_eV": [6.7, 6.7, 6.7]}, "N": {"site": "between the sites", "other_sites_tried_eV_above_it": {"off-centre in a vacancy of Cu": 0.79}, "neighbours_Å": "6 Cu at 1.92", "Bader_charge": -1.2, "relaxation_volume_Å³": 10.0, "principal_elastic_dipoles_eV": [10.2, 10.2, 10.2]}}, "pairs": [{"distance_Å": 2.2, "binding_energy_eV": {"r²SCAN": -0.428, "PBEsol": -0.435, "RPBE": -0.361}, "of_which_the_corrections_eV": {"for_images": 0.033, "to_the_densest_mesh": -0.003}, "r²SCAN": {"shared_neighbours": 4, "host's_largest_move_Å": 0.28, "Ag": {"neighbours_Å": "4 Cu at 2.53, 4 Cu at 2.62, 4 Cu at 2.75", "off_its_site_Å": 0.19, "Bader_charge": -0.02}, "N": {"neighbours_Å": "1 Cu at 1.85, 4 Cu at 1.92", "Bader_charge": -1.17}}}, {"distance_Å": 3.06, "binding_energy_eV": {"r²SCAN": 0.099, "PBEsol": 0.087, "RPBE": 0.076}, "of_which_the_corrections_eV": {"for_images": 0.024, "to_the_densest_mesh": -0.001}, "r²SCAN": {"shared_neighbours": 3, "host's_largest_move_Å": 0.17, "Ag": {"neighbours_Å": "3 Cu at 2.59, 6 Cu at 2.61, 3 Cu at 2.62", "off_its_site_Å": 0.01, "Bader_charge": -0.14}, "N": {"neighbours_Å": "3 Cu at 1.92, 3 Cu at 1.93", "Bader_charge": -1.2}}}, {"distance_Å": 4.03, "binding_energy_eV": {"r²SCAN": 0.009, "PBEsol": 0.009, "RPBE": 0.012}, "of_which_the_corrections_eV": {"for_images": 0.024, "to_the_densest_mesh": 0.0}, "r²SCAN": {"shared_neighbours": 1, "change_in_relaxation_volume_Å³": -0.1, "host's_largest_move_Å": 0.14, "Ag": {"neighbours_Å": "1 Cu at 2.55, 1 Cu at 2.57, 5 Cu at 2.59, 3 Cu at 2.60, 2 Cu at 2.61", "off_its_site_Å": 0.03, "Bader_charge": -0.17}, "N": {"neighbours_Å": "3 Cu at 1.91, 3 Cu at 1.92", "Bader_charge": -1.21}}}], "greatest_binding_energy_of_these_eV": {"r²SCAN": 0.099, "PBEsol": 0.087, "RPBE": 0.076}, "the_methods'_agreement": {"the_closest_form": "repels in r²SCAN, PBEsol and RPBE", "each_method's_lowest_form": "attracts in r²SCAN, PBEsol and RPBE", "methods_that_prefer_another_form_than_r²SCAN's_by_over_0.02_eV": "none"}, "pairing_constant": {"about": "The number of pairs over the product of the lone guests' numbers, all three counted per host atom, in a dilute solution at equilibrium. It's summed over the listed forms that bind, each by its number of orientations, and has no vibrational or magnetic entropy, so it's good only to an order of magnitude at best. It's less sure where a lone guest rattles on its site, as F does in Cu, whose 24 orientations could as well count as one. The guests may not move fast enough to reach it.", "log10_at_100_°C": {"r²SCAN": 2.3, "PBEsol": 2.2, "RPBE": 2.1}, "log10_at_400_°C": {"r²SCAN": 1.9, "PBEsol": 1.8, "RPBE": 1.8}}, "atoms_near_r²SCAN's_lowest_pair_Å": "Ag 0.00 0.00 0.00; N 1.77 -1.77 1.77; Cu 1.85 0.15 1.85; Cu 1.85 -1.85 -0.15; Cu -0.15 -1.85 1.85; Cu 1.79 -3.70 1.79; Cu 1.79 -1.79 3.70; Cu 3.70 -1.79 1.79; Cu -1.83 1.83 0.00; Cu -1.83 0.00 -1.83; Cu 0.00 1.83 -1.83; Cu 1.84 1.85 -0.01; Cu -1.85 0.01 1.84; Cu -0.01 1.85 1.84; Cu 1.84 0.01 -1.85; Cu -1.85 -1.84 -0.01; Cu -0.01 -1.84 -1.85; Cu -0.02 0.02 3.60; Cu 3.60 0.02 -0.02; Cu -0.02 -3.60 -0.02; Cu 3.62 0.02 3.62; Cu -0.02 -3.62 3.62; Cu 3.62 -3.62 -0.02; Cu 3.60 -3.60 3.60", "run_times": ["a reference's energy against its size, by r²SCAN in VASP (1 atoms): 138 s on 32 vCPUs (AMD EPYC).", "a reference's energy against its size, by PBEsol in VASP (1 atoms): 50 s on 32 vCPUs (AMD EPYC).", "a reference's energy against its size, by RPBE in VASP (1 atoms): 55 s on 32 vCPUs (AMD EPYC).", "a relaxation by r²SCAN at the quick settings, in VASP, 9 runs (108 to 109 atoms): 539 to 1,982 s each on 32 vCPUs (AMD EPYC, Intel Xeon).", "the strained host, for its stiffness, by r²SCAN in VASP, 6 runs (1 atoms): 391 to 592 s each on 32 vCPUs (AMD EPYC).", "tests of the perfect cell for a distortion and a moment, by r²SCAN in VASP (108 atoms): 4,659 s on 32 vCPUs (AMD EPYC).", "a single point by r²SCAN at the final settings, and on a denser mesh with its density held, in VASP, 7 runs (108 to 109 atoms): 1,331 to 11,778 s each on 32 vCPUs (AMD EPYC, Intel Xeon).", "a search with the learned potential PET-MAD, 6 runs: 26 to 166 s each on 8 vCPUs (AMD EPYC, Intel Xeon).", "a single point by PBEsol at the final settings, in VASP, 6 runs (108 to 109 atoms): 366 to 2,320 s each on 32 vCPUs (AMD EPYC, Intel Xeon).", "a single point by RPBE at the final settings, in VASP, 6 runs (108 to 109 atoms): 449 to 2,157 s each on 32 vCPUs (AMD EPYC, Intel Xeon)."]}